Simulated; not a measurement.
{"formula": "Rb3Hg2NiF9", "space_group": "P-3m1", "property": "refractive index and optical absorption", "method": {"name": "r²SCAN+U by independent particles, moved to HSE06's gap, without excitons, local fields, phonons or spin–orbit coupling", "program": "dft", "known_error": "We have no test on magnets, and in our tests on 54 other crystals with direct gaps over 1.2 eV, it missed the refractive index measured below the gap by 3% on average."}, "notes": ["In a magnet one shift for all transitions is crude, and those within an ion's own shell, which colour many such crystals, are missing. If p, d or f levels of Hg form a band edge, spin–orbit coupling mixes them, which can brighten a weak or forbidden transition, though not one that parity forbids, and can shrink the spread between polarisations.", "Spin–orbit coupling, which is left out, narrows the band gap by an estimated 0.07 eV, and may move the onsets by as much.", "The onsets share the error of HSE06's gap. In our tests on 44 magnetic insulators of 3d metals, HSE06 missed the measured gap, mostly an edge of absorption, by 0.7 eV on average, and was usually too wide.", "The remaining notes are on the crystal's structure and ground state.", "In our tests on five chlorides and bromides, the gap in r²SCAN with a U was up to 1.5 eV too narrow. We have tested no fluoride, whose gap may be several eV too narrow.", "r²SCAN+U can choose the wrong magnetic order, or give one to a crystal that really has none."], "caution": "Some of these results are doubtful; see the notes after them.", "structure": {"cell": {"a": 6.171, "c": 7.591}, "sites": [["Rb", "1a", 0, 0, 0], ["Rb", "2d", "1/3", "2/3", 0.3314], ["Hg", "2d", "1/3", "2/3", 0.8145], ["Ni", "1b", 0, 0, 0.5], ["F", "3e", 0.5, 0, 0], ["F", "6i", 0.154, 0.846, 0.6515]], "relaxed_in": "r²SCAN+U (U = 2.4 eV on Ni)", "starting_structure": "a calculated one from the Alexandria database"}, "values": {"refractive_index_at_long_wavelengths": 1.6, "electronic_permittivity": 2.57, "refractive_index_at_589_nm": 1.63, "birefringence_at_long_wavelengths": 0.002, "birefringence_at_589_nm": 0.002, "abbe_number": 35, "onset_of_direct_absorption_at_1_per_μm_eV": 4.28, "onset_above_band_gap_eV": 1.3, "onset_of_direct_absorption_at_10_per_μm_eV": 5.32, "direct_absorption_at_589_nm_per_μm": 0, "efficiency_of_an_ideal_solar_cell_0.5_μm_thick_by_direct_absorption_percent": 0.2}, "ground_state": {"method": "r²SCAN+U", "program": "dft", "energy_above_hull_meV_per_atom": 5, "magnetic_order": "antiferromagnetic"}, "notes_on_the_results": {"notes": ["Every transition is moved up by 1.19 eV, which makes the least direct gap 3.38 eV, as in HSE06. The band gap in HSE06 is 2.99 eV, and without phonons nothing is absorbed between the two.", "The transition across r²SCAN+U's least direct gap is forbidden or nearly so: its Kane energy 2|p|²/m is under 0.01 eV. The first transition at that point whose mean Kane energy is 1 eV or more lies 2.23 eV higher.", "Direct absorption that is under 1 per μm, but can still matter in a thick piece, begins at the least direct gap of 3.38 eV.", "Some polarisation reaches 1 per μm at 4.07 eV, and at 4.51 eV all of them do, a spread of 0.44 eV. By axis, it is first reached at 4.18 eV across c and 4.51 eV along c.", "Up to 10 eV, the mean ε₂, smoothed by 0.1 eV, has a peak of 1.8 at 5.8 eV.", "Sunlight (AM1.5G) offers 1.9 mA/cm² above the band gap of 2.99 eV, of which a film 500 nm thick on a mirror, with no reflection at its front, absorbs 0.1 by direct transitions. With only the radiative loss of a perfect absorber with that gap, a film's efficiency would be 0.2%. With so indirect a gap a real film also absorbs with a phonon's help, as silicon does, and could be far more efficient.", "The order of its spins splits polarisations that the given structure makes alike, so the spread of the onsets is unsure, and the birefringence may owe something to that order."]}, "run_times": {"this_property": ["HSE06 single point with band energies (30 atoms, 24 k-points, bands at 4 k-points, spin-polarised): 2.1 min on 32 vCPUs (Intel Xeon).", "r²SCAN+U single point with independent-particle optics (30 atoms, 72 k-points, 259 bands, k·p interpolation between the k-points, spin-polarised): 66 s on 16 vCPUs (AMD EPYC).", "r²SCAN+U single point with independent-particle optics (30 atoms, 72 k-points, 1 k-point for the optics, 55 empty bands, spin-polarised): 68 s on 16 vCPUs (Intel Xeon).", "Together these used 1.7 vCPU-hours."]}}